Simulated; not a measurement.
{"formula": "Mg3(TeO3)2Br2", "space_group": "C2/m", "property": "Bader charges", "method": {"name": "r²SCAN+rVV10, with Bader's analysis of the density", "program": "our DFT code", "known_error": "In our tests on over 100 crystals, our DFT code's and VASP's mean charges of an element differed by 0.01 e in the median, and by about 0.3 e at most, in perchlorates, where our DFT code's match a calculation with all the electrons."}, "notes": ["A Bader charge is not an oxidation state: in a salt it's usually smaller, and in an alloy it also counts how the atoms share the space.", "Our own script averages the atoms' charges, and gives any maximum of the density on a bond between two like atoms of a non-metal or metalloid to those atoms.", "The values leave out spin–orbit coupling.", "The remaining notes are on the crystal's structure and ground state.", "The gap in r²SCAN+rVV10 is typically 20 to 30% too narrow, by our tests."], "values": {"mean_charges_e": {"Mg": 1.76, "Te": 2.32, "Br": -0.8, "O": -1.39}, "mean_basin_volumes_Å3": {"Mg": 5.4, "Te": 20.3, "Br": 39.0, "O": 15.9}}, "structure": {"cell": {"a": 9.495, "b": 6.49, "c": 8.055, "beta": 112.03}, "sites": [["Mg", "2a", 0, 0, 0], ["Mg", "4i", 0.4375, 0, 0.1456], ["Te", "4i", 0.1495, 0, 0.7336], ["Br", "4i", 0.2774, 0, 0.3559], ["O", "4i", 0.3562, 0, 0.8714], ["O", "8j", 0.0839, 0.1951, 0.862]], "relaxed_in": "r²SCAN+rVV10", "starting_structure": "a calculated one, made by putting other elements into a structure from the Materials Project or the Crystallography Open Database and relaxing it with the learned potential PET-OMat"}, "ground_state": {"method": "r²SCAN+rVV10", "program": "our DFT code", "energy_above_hull_meV_per_atom": 10, "magnetic_order": "none"}, "run_times": {"this_property": ["Our DFT code, r²SCAN+rVV10 single point with Bader charges (13 atoms, 192 k-points): 9 s on 16 vCPUs (Intel Xeon)."]}}